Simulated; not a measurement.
{"formula": "V2Co3Ga3", "space_group": "Immm", "property": "orbital make-up of the electronic states", "method": {"name": "r²SCAN, with Löwdin's projections of the states", "program": "our DFT code", "known_error": "In our tests on 61 crystals, our DFT code and VASP agreed within 0.05 eV on a centre and 1 point on a share nine times in ten, but another choice of orbitals often changes a share by 10 to 60% of itself, and typically moves a centre by 0.1 eV, or by 0.3 for an early metal's d and 0.7 for a metal's p."}, "notes": ["Our DFT code projects the states on free atoms' orbitals, made orthogonal by Löwdin's method, and our own script averages over energy, so counts and shares are approximate.", "A shell's centre is the mean energy of the middle 80% of its filled states, over all its element's atoms, and its marks are the means around their 10% and 90% points. Its count includes its share of the bonds, so a formally empty shell has one too.", "Energies are from the Fermi level, and states are counted down to −12 eV, or −17 for V 3d, Ga 4s and Ga 4p. A shell may have gaps between its marks, so its centre is a mean and needn't be a level. Weight in a distant band can pull a mark far out, and the centre too.", "Densities of states are of both spins, and are converged to about 5%, except beside narrow peaks and in dips. Those at the Fermi level are averaged over about 0.1 eV, so beside a steep edge they take in its tail.", "The rest of the states lies in shells that aren't named, such as most elements' outer s, or in no orbital, as between the atoms. Most metals' empty p shells aren't projected on, so their neighbours' counts and shares take in part of that weight.", "The remaining notes are on the crystal's structure and ground state.", "r²SCAN puts the magnetic metals Cr, Fe and Co too low in energy beside many of their compounds, so one that has been made can seem unstable, most of all where that element is among its competing phases.", "r²SCAN can give a metal moments that are too large, or that the real one lacks, and can choose the wrong order."], "structure": {"cell": {"a": 2.974, "b": 3.976, "c": 16.39}, "sites": [["V", "4i", 0, 0, 0.2556], ["Co", "2a", 0, 0, 0], ["Co", "4j", 0.5, 0, 0.3782], ["Ga", "2c", 0.5, 0.5, 0], ["Ga", "4j", 0.5, 0, 0.1241]], "relaxed_in": "r²SCAN", "starting_structure": "a calculated one from the Alexandria database"}, "values": {"filled_shells": {"V 3d": {"electrons_per_atom": 4.0, "centre_eV": -1.78, "lower_mark_eV": -3.9, "upper_mark_eV": -0.4}, "Co 3d": {"electrons_per_atom": 7.9, "centre_eV": -2.04, "lower_mark_eV": -3.9, "upper_mark_eV": -0.8}, "Ga 4s": {"electrons_per_atom": 1.1, "centre_eV": -7.63, "lower_mark_eV": -10.4, "upper_mark_eV": -3.9}, "Ga 4p": {"electrons_per_atom": 2.5, "centre_eV": -4.22, "lower_mark_eV": -8.5, "upper_mark_eV": -1.4}}, "states_at_the_fermi_level_per_eV_per_atom": 0.39, "mean_states_per_eV_per_atom_in_ranges_from_the_fermi_level": {"−1.5 to 0 eV": 1.08, "−0.3 to 0 eV": 0.43, "0 to 0.3 eV": 0.46, "0 to 1.5 eV": 0.62}, "shares_at_the_fermi_level_percent": {"V 3d": 42, "Co 3d": 39, "Ga 4p": 9, "Ga 4s": 1, "the rest": 8}, "states_at_the_fermi_level_per_eV_per_atom_of_its_element": {"V 3d": 0.66, "Co 3d": 0.41, "Ga 4s": 0.015, "Ga 4p": 0.098}}, "ground_state": {"method": "r²SCAN", "program": "our DFT code", "energy_above_hull_meV_per_atom": 103, "magnetic_order": "antiferromagnetic"}, "notes_on_the_results": {"notes": ["Within 1.5 eV of the Fermi level the density of states, per eV and atom and averaged over about 0.1 eV, is highest (1.58) at −1.45 eV. Within 1.5 eV of the Fermi level it is lowest (0.38) at −0.05 eV."]}, "run_times": {"this_property": ["Our DFT code, r²SCAN single point with density of states (16 atoms, 324 k-points, 1,496-point k-mesh for the density of states, spin-polarised): 88 s on 16 vCPUs (AMD EPYC)."]}}